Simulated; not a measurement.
{"formula": "VMoO2", "space_group": "Pc", "property": "orbital make-up of the electronic states", "method": {"name": "r²SCAN+U (U = 1 eV on V and 2.7 eV on Mo), with Löwdin's projections of the states", "program": "our DFT code", "known_error": "In our tests on eleven compounds of Cr to Ni, VASP's U, which acts on other orbitals than our DFT code's, gave the d states 1 to 9 points more of the valence edge, in one made the lowest empty state another band's, and moved the d states' centre up by up to 0.4 eV and the anion's p down by up to 0.6 in the five where those were compared, while another choice of orbitals often changes a share by 10 to 60% of itself."}, "notes": ["Our DFT code projects the states on free atoms' orbitals, made orthogonal by Löwdin's method, and our own script averages over energy, so counts and shares are approximate.", "A shell's centre is the mean energy of the middle 80% of its filled states, over all its element's atoms, and its marks are the means around their 10% and 90% points. Its count includes its share of the bonds, so a formally empty shell has one too.", "What a shell has below the lowest energy that is counted, as in the 2s bands of N, O and F, is left out, so its count can be short.", "Energies are from the valence-band top, and states are counted down to −12 eV. A shell may have gaps between its marks, so its centre is a mean and needn't be a level. Weight in a distant band can pull a mark far out, and the centre too.", "The U lowers the filled states of the shell that it acts on and raises the empty ones, so these figures depend on its size.", "The shares of the highest filled and the lowest empty state are means over any states that are degenerate with them. Those within 0.3 eV can differ, since a flatter band nearby can outweigh that state.", "The remaining notes are on the crystal's structure and ground state.", "The gap in r²SCAN+U may be too narrow, but a U on Mo or W can also open a gap in a crystal that is really a metal.", "r²SCAN+U can choose the wrong magnetic order, or give one to a crystal that really has none.", "In r²SCAN+U, our DFT code puts Mo₂O₃, of which our lists have no measured sample, 0.2 eV per Mo below a mixture of Mo and MoO₂, while VASP, whose U acts on differently defined d orbitals, puts it 0.1 above. So the energy of a reaction in which trivalent Mo changes its valence is unsure by a few tenths of an eV per Mo, which can bear on the energy above the hull.", "With a U, an order of the d orbitals can distort a crystal far more than it really does."], "caution": "Some of these results are doubtful; see the notes after them.", "structure": {"cell": {"a": 6.547, "b": 3.053, "c": 5.258, "beta": 106.36}, "sites": [["V", "2a", 0, 0.2474, 0], ["Mo", "2a", 0.4992, 0.2992, 0.5022], ["O", "2a", 0.162, 0.2367, 0.3845], ["O", "2a", 0.837, 0.2738, 0.6134]], "relaxed_in": "r²SCAN+U (U = 1 eV on V and 2.7 eV on Mo)", "starting_structure": "a calculated one from the Alexandria database"}, "values": {"filled_shells": {"V 3d": {"electrons_per_atom": 3.1, "centre_eV": -2.49, "lower_mark_eV": -6.2, "upper_mark_eV": -0.3}, "Mo 4d": {"electrons_per_atom": 4.7, "centre_eV": -2.44, "lower_mark_eV": -5.2, "upper_mark_eV": -0.9}, "O 2p": {"electrons_per_atom": 5.0, "centre_eV": -4.78, "lower_mark_eV": -6.4, "upper_mark_eV": -2.6}}, "shares_within_0.3_eV_of_the_valence_band_top_percent": {"V 3d": 48, "Mo 4d": 23, "O 2p": 16, "the rest": 13}, "shares_within_0.3_eV_of_the_conduction_band_bottom_percent": {"Mo 4d": 40, "V 3d": 9, "O 2p": 5, "the rest": 47}, "shares_of_the_highest_filled_state_percent": {"Mo 4d": 49, "V 3d": 17, "O 2p": 7, "the rest": 28}, "shares_of_the_lowest_empty_state_percent": {"Mo 4d": 38, "V 3d": 10, "O 2p": 5, "the rest": 48}}, "ground_state": {"method": "r²SCAN+U", "program": "our DFT code", "energy_above_hull_meV_per_atom": 243, "magnetic_order": "antiferromagnetic"}, "notes_on_the_results": {"notes": ["The rest of the states lies in shells that aren't named, such as most elements' outer s, or in no orbital, as between the atoms. At the conduction-band bottom it is so large that the named shells are a poor description. Most metals' empty p shells aren't projected on, so their neighbours' counts and shares take in part of that weight.", "The remaining notes are on the crystal's structure and ground state.", "The crystal's relaxation began in space group R-3m with 4 atoms in the primitive cell, and didn't keep that symmetry.", "The lowest calculated mixture of competing phases rests on the fitted energy of Mo, with which that metal's compounds are usually off by 0.1 eV for each of its atoms, and seldom by over 0.3. Alloys and other metal-rich compounds of Mo are left out in r²SCAN+U, and one of them might lower the mixture.", "The electrons with a U may settle in several states, and this is the lowest that a search found in this cell.", "A U works against bonds between atoms of Mo or W, and favours moments in their place: in our tests with r²SCAN, it removed the pairs of MoO₂'s measured structure, and took the real La₂Mo₂O₇ from 9 to 67 meV per atom above the hull. Here such atoms have moments and lie near enough to bond, so those moments, the structure and any gap may be false, and the crystal may seem more stable than it is."]}, "run_times": {"this_property": ["Our DFT code, r²SCAN+U single point with density of states (16 atoms, 6×6×6 k-mesh, 1,100-point k-mesh for the density of states, spin-polarised): 2.8 min on 16 vCPUs (AMD EPYC)."]}}